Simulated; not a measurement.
{"property": "hyperfine couplings of a paramagnetic defect, as ESR and ENDOR would see them", "host": "α-quartz SiO₂", "formula": "SiO2", "defect": "an interstitial O next to an interstitial O", "symbol": "O_i–O_i", "charge": -1, "spin_S": "1/2", "method": "Every coupling is calculated by DFT, and not measured, in the plane-wave PAW program VASP 6.6.1 (a patched build), with the tensors as in Szász, Hornos, Marsman and Gali (Phys. Rev. B 88, 075202). Each is under its method's name: the screened hybrid HSE06; DD-PBE0, an unscreened hybrid with a share of 1/ε∞ = 0.417 of exact exchange (with ε∞ from r²SCAN in our DFT code); the meta-GGA r²SCAN; or the GGA PBEsol. With less exact exchange a trapped carrier tends to spread further. The cell has 144 sites, on r²SCAN's lattice from our DFT code, with the Γ point alone, a cutoff of 400 eV and the PAW files O and Si_GW. The starting structure and the spin came from an earlier search over sites, shapes and spins, in r²SCAN and HSE06 in our DFT code. HSE06 relaxed it at that spin, aiming at forces under 0.05 eV/Å. Each method was then made self-consistent at that one structure and spin, from HSE06's orbitals. The contact term includes VASP's perturbative term for the core's polarisation at O, which VASP finds with a GGA's potential in every method. It leaves out the frozen core's polarisation at Si. The calculation is scalar-relativistic, with no spin–orbit coupling, and so has no g shift and no orbital term. It has no vibrations either. Nuclear spins, moments and abundances are from EasySpin's table, after Stone (IAEA INDC(NDS)-0658 and 0650).", "lab_check": "For nuclei other than transition-metal guests' own, the method passed its check against 73 measured couplings of 45 centres: HSE06's median error in a coupling's size was 7%, with 65 within 30%. DD-PBE0's was 7%, r²SCAN's 10% and PBEsol's 19%. HSE06's median error in 16 measured quadrupole couplings' sizes was 8%, and 58 of 71 centres had the point group of their source's model. Signs weren't checked, and many of the measured values were read from abstracts or from others' tables. Another 8 measured centres have no finished calculation.", "known_error": "In tests in HSE06 on a few centres, the largest coupling of the atom with the most spin changed by up to 7% in a cell twice as large (5 centres, in SiC, AlN, Si₃N₄ and HfO₂), by up to 3% with a higher cutoff and finer grids (9 centres), and by under 1% when relaxed further (10). In the first two of those tests, weaker couplings changed by up to 11% and 6%. All of those were at the Γ point. For five more centres in smaller cells of InGaZnO₄, In₂O₃ and ZnO, three of them at a mean-value point, the higher cutoff and finer grids changed none by over 4%. In narrower gaps the spin reaches further, and the errors are larger: for Se⁺ in Si, in PBEsol, 512 sites on a mesh changed the nearest Si's coupling by about 20%, and a weaker one by over a factor of two. Each PAW file was tested on a few small radicals or free ions, against all-electron X2C in PySCF in the same functional, with the coupling's operator by our own code. Each isotope below has VASP's error in a for the worst test with s-like spin, and for the worst with pure p or d spin, whose a comes from polarisation alone, where there was such a test. Those errors are percentages of the all-electron HSE06 value, and a positive one lies on the side away from zero. With p or d spin, much of r²SCAN's and PBEsol's difference from HSE06 in a is this error in the core's treatment, so b and the atoms' spins compare the functionals more fairly. The field gradients weren't tested in that way. Quadrupole couplings of B, Zn, Ga, Ge and In may be somewhat off. Searching 61 defects again, with three times the random moves, found a lower state at 7 of their 183 stable charges (4%).", "definitions": "Couplings are for H = S·A·I, with the state's whole spin S, and include the sign of the isotope's magnetic moment. The isotropic part a is the contact term. The axial part b is half of the dipolar principal value of largest size, so an axial tensor has a + 2b along its axis and a − b across it. At g = 2, 28.0 MHz splits a line by 1 mT. Vzz is the electric field gradient's principal value of largest size, and η is |Vxx − Vyy|/|Vzz|. In the methods other than HSE06, b and Vzz are from the principal values whose axes lie nearest to HSE06's. An atom's spin is the net spin, in electrons, of all the space that is nearer to it than to any other atom, so a vacancy's is shared among its neighbours. The parts by angular momentum are those within its PAW sphere, which misses much of a diffuse orbital and can take in some of a neighbour's. Places are in Å from the defect's middle. They and the axes are in the Cartesian frame of the primitive cell below. A small v is a vacancy.", "structure_in_HSE06": {"in_words": "One O lies between the sites, with 1 O at 1.31 Å and 1 Si at 1.97 Å. One O lies between the sites, with 1 O at 1.31 Å and 1 Si at 2.03 Å. Those two atoms are 1.31 Å apart.", "atoms_as_element_x_y_z_spin": ["O -0.14 -0.19 -0.61 0.44", "O 0.14 0.19 0.61 0.51", "Si 1.07 0.70 -1.89 0.00", "Si 0.07 -1.49 1.75 0.00", "O -1.38 -1.65 1.05 0.00", "O -3.80 -2.11 0.70 0.00"]}, "spin_on_all_atoms_by_element": {"HSE06": {"O": 1.0, "Si": 0.0}, "DD-PBE0": {"O": 1.0, "Si": 0.0}, "r²SCAN": {"O": 1.0, "Si": 0.0}, "PBEsol": {"O": 1.0, "Si": 0.0}}, "isotopes": {"¹⁷O": {"I": "5/2", "γ/2π_MHz/T": -5.774, "Q_barn": -0.0256, "natural_abundance_percent": 0.038, "tests_on_radicals": {"with s-like spin": {"all_electron_a_in_HSE06_MHz": -275, "VASP's_error_percent": {"HSE06": 3, "r²SCAN": 15, "PBEsol": 6}}, "with pure p spin": {"all_electron_a_in_HSE06_MHz": -58.8, "VASP's_error_percent": {"HSE06": 5, "r²SCAN": 69, "PBEsol": 19}}, "VASP's_error_in_b_in_HSE06_percent": 2}}, "²⁹Si": {"I": "1/2", "γ/2π_MHz/T": -8.465, "natural_abundance_percent": 4.6832, "tests_on_radicals": {"with s-like spin": {"all_electron_a_in_HSE06_MHz": -416, "VASP's_error_percent": {"HSE06": 1, "r²SCAN": -5, "PBEsol": 2}}, "with pure p spin": {"all_electron_a_in_HSE06_MHz": -145, "VASP's_error_percent": {"HSE06": 3, "r²SCAN": -15, "PBEsol": 8}}, "VASP's_error_in_b_in_HSE06_percent": -1}}}, "about_the_shells": "No symmetry was imposed on the runs. The approximate point group has those of the crystal's operations that keep the nearby atoms within 0.07 Å (0.2 Å in a flexible network, if its bonds match), and the main spins and their couplings within 15%, in HSE06 or on a mesh if one was run. Spins and tensors are averaged over it, since the supercell and its k-point often have less symmetry than the defect. Where they split like nuclei by more than that, the group found is too low. A shell is the nuclei of one element that lie about as far from the defect's middle and whose principal values match within about 5% of the largest, by symmetry or by chance. Its values are their mean, and its place, neighbours and axis are those of one of them. Only the defect's own atoms, those with the most spin and the most strongly coupled are given, and none that lies nearly as close to the defect's image in the next cell. The values are for one frozen structure, whose spin can be gathered on fewer atoms than ESR finds. A real centre that hops or tunnels between like distortions shows their average, and one on another of the host's sites may differ.", "approximate_point_group": "C1", "shells": [{"nucleus": "¹⁷O", "count": 1, "role": "the defect's own and the one with the most spin in HSE06", "place_Å": "0.14 0.19 0.61", "neighbours": "1 O at 1.31 Å and 1 Si at 2.03 Å", "spin_on_each_atom": {"HSE06": 0.514, "DD-PBE0": 0.531, "r²SCAN": 0.505, "PBEsol": 0.487}, "spin_in_its_sphere_in_HSE06": {"s": 0.009, "p": 0.43}, "isotropic_a_MHz": {"HSE06": -45.7, "DD-PBE0": -62.6, "r²SCAN": -68.7, "PBEsol": -21.9}, "core's_part_of_a_in_HSE06_MHz": 75.2, "axial_b_MHz": {"HSE06": -91.0, "DD-PBE0": -94.7, "r²SCAN": -89.6, "PBEsol": -83.5}, "principal_values_in_HSE06_MHz": [-228, 47.1, 43.6], "axis_of_b_in_HSE06": "0.88 -0.48 -0.07", "quadrupole_coupling_eQVzz/h_MHz": {"HSE06": 13.7, "DD-PBE0": 14.2, "r²SCAN": 13.6, "PBEsol": 12.7}, "η_in_HSE06": 0.93}, {"nucleus": "¹⁷O", "count": 1, "role": "the defect's own", "place_Å": "-0.14 -0.19 -0.61", "from_the_nearest_atom_with_the_most_spin_Å": 1.31, "neighbours": "1 O at 1.31 Å and 1 Si at 1.97 Å", "spin_on_each_atom": {"HSE06": 0.443, "DD-PBE0": 0.441, "r²SCAN": 0.44, "PBEsol": 0.435}, "spin_in_its_sphere_in_HSE06": {"s": 0.007, "p": 0.365}, "isotropic_a_MHz": {"HSE06": -40.4, "DD-PBE0": -54.9, "r²SCAN": -59.3, "PBEsol": -19.3}, "core's_part_of_a_in_HSE06_MHz": 64.5, "axial_b_MHz": {"HSE06": -78.9, "DD-PBE0": -80.0, "r²SCAN": -78.1, "PBEsol": -74.4}, "principal_values_in_HSE06_MHz": [-198, 40.5, 36.5], "axis_of_b_in_HSE06": "0.84 -0.54 -0.01", "quadrupole_coupling_eQVzz/h_MHz": {"HSE06": -13.6, "DD-PBE0": -13.9, "r²SCAN": -13.7, "PBEsol": -12.9}, "η_in_HSE06": 0.85}, {"nucleus": "¹⁷O", "count": 1, "place_Å": "1.50 -1.77 0.99", "from_the_nearest_atom_with_the_most_spin_Å": 2.42, "neighbours": "2 Si at 1.61 to 1.64 Å", "spin_on_each_atom": {"HSE06": 0.019, "DD-PBE0": 0.016, "r²SCAN": 0.025, "PBEsol": 0.03}, "spin_in_its_sphere_in_HSE06": {"p": 0.017}, "isotropic_a_MHz": {"HSE06": -1.34, "DD-PBE0": -1.36, "r²SCAN": -2.76, "PBEsol": -1.18}, "core's_part_of_a_in_HSE06_MHz": 2.91, "axial_b_MHz": {"HSE06": -4.1, "DD-PBE0": -3.64, "r²SCAN": -4.93, "PBEsol": -5.36}, "principal_values_in_HSE06_MHz": [-9.55, 2.81, 2.7], "axis_of_b_in_HSE06": "-0.28 0.95 0.12", "quadrupole_coupling_eQVzz/h_MHz": {"HSE06": -5.64, "DD-PBE0": -5.76, "r²SCAN": -5.35, "PBEsol": -5.26}, "η_in_HSE06": 0.09}, {"nucleus": "²⁹Si", "count": 1, "place_Å": "1.07 0.70 -1.89", "from_the_nearest_atom_with_the_most_spin_Å": 2.72, "neighbours": "5 O at 1.63 to 1.97 Å", "spin_on_each_atom": {"HSE06": -0.001, "DD-PBE0": -0.001, "r²SCAN": -0.002, "PBEsol": 0.0}, "spin_in_its_sphere_in_HSE06": {"s": -0.001, "p": -0.001}, "isotropic_a_MHz": {"HSE06": 6.27, "DD-PBE0": 6.28, "r²SCAN": 7.43, "PBEsol": 6.34}, "axial_b_MHz": {"HSE06": -0.87, "DD-PBE0": -0.84, "r²SCAN": -0.74, "PBEsol": -0.82}, "principal_values_in_HSE06_MHz": [7.25, 7.02, 4.54], "axis_of_b_in_HSE06": "-0.54 -0.36 0.76"}, {"nucleus": "¹⁷O", "count": 1, "place_Å": "-0.92 2.58 0.93", "from_the_nearest_atom_with_the_most_spin_Å": 2.63, "neighbours": "2 Si at 1.60 to 1.61 Å", "spin_on_each_atom": {"HSE06": 0.006, "DD-PBE0": 0.005, "r²SCAN": 0.008, "PBEsol": 0.009}, "spin_in_its_sphere_in_HSE06": {"s": 0.001, "p": 0.005}, "isotropic_a_MHz": {"HSE06": -4.42, "DD-PBE0": -3.96, "r²SCAN": -5.64, "PBEsol": -5.52}, "core's_part_of_a_in_HSE06_MHz": 0.71, "axial_b_MHz": {"HSE06": -1.33, "DD-PBE0": -1.19, "r²SCAN": -1.62, "PBEsol": -1.73}, "principal_values_in_HSE06_MHz": [-7.07, -3.14, -3.04], "axis_of_b_in_HSE06": "-0.30 0.95 0.05", "quadrupole_coupling_eQVzz/h_MHz": {"HSE06": -5.74, "DD-PBE0": -5.84, "r²SCAN": -5.49, "PBEsol": -5.43}, "η_in_HSE06": 0.04}, {"nucleus": "²⁹Si", "count": 1, "place_Å": "0.07 -1.49 1.75", "from_the_nearest_atom_with_the_most_spin_Å": 2.03, "neighbours": "5 O at 1.63 to 2.03 Å", "spin_on_each_atom": {"HSE06": -0.001, "DD-PBE0": -0.002, "r²SCAN": -0.002, "PBEsol": -0.001}, "spin_in_its_sphere_in_HSE06": {"s": -0.001, "p": -0.001}, "isotropic_a_MHz": {"HSE06": 4.67, "DD-PBE0": 4.79, "r²SCAN": 5.52, "PBEsol": 4.53}, "axial_b_MHz": {"HSE06": -0.88, "DD-PBE0": -0.85, "r²SCAN": -0.75, "PBEsol": -0.85}, "principal_values_in_HSE06_MHz": [5.63, 5.47, 2.92], "axis_of_b_in_HSE06": "-0.09 0.74 -0.67"}, {"nucleus": "²⁹Si", "count": 1, "place_Å": "2.52 -1.31 -0.16", "from_the_nearest_atom_with_the_most_spin_Å": 2.92, "neighbours": "4 O at 1.61 to 1.62 Å", "spin_on_each_atom": {"HSE06": 0.0, "DD-PBE0": 0.0, "r²SCAN": 0.0, "PBEsol": 0.001}, "isotropic_a_MHz": {"HSE06": 1.19, "DD-PBE0": 0.99, "r²SCAN": 1.52, "PBEsol": 1.77}, "axial_b_MHz": {"HSE06": -0.58, "DD-PBE0": -0.6, "r²SCAN": -0.56, "PBEsol": -0.54}, "principal_values_in_HSE06_MHz": [1.78, 1.76, 0.04], "axis_of_b_in_HSE06": "0.88 -0.46 -0.09"}, {"nucleus": "²⁹Si", "count": 1, "place_Å": "-2.51 -1.51 -0.06", "from_the_nearest_atom_with_the_most_spin_Å": 3.21, "neighbours": "4 O at 1.59 to 1.63 Å", "spin_on_each_atom": {"HSE06": 0.0, "DD-PBE0": 0.0, "r²SCAN": 0.0, "PBEsol": 0.0}, "isotropic_a_MHz": {"HSE06": -0.03, "DD-PBE0": -0.06, "r²SCAN": -0.04, "PBEsol": -0.01}, "axial_b_MHz": {"HSE06": -0.53, "DD-PBE0": -0.54, "r²SCAN": -0.53, "PBEsol": -0.52}, "principal_values_in_HSE06_MHz": [-1.08, 0.53, 0.47], "axis_of_b_in_HSE06": "0.85 0.53 -0.01"}], "agreement_between_methods": {"about": "Each is against HSE06. The overlap is 1 − Σ|s − s′|/Σ(|s| + |s′|) over all atoms, and is 1 where their spins are the same. The counts and the mean are over the shells above that have a principal value of 5 MHz or more in HSE06, and the mean is of the changes' sizes, in the principal value whose axis lies nearest to that of HSE06's largest.", "DD-PBE0": {"overlap_of_the_atoms'_spins": 0.98, "shells_with_the_same_sign_of_a": "6 of 6", "same_strongest_shell": true, "mean_change_in_the_largest_principal_value_percent": 7}, "r²SCAN": {"overlap_of_the_atoms'_spins": 0.99, "shells_with_the_same_sign_of_a": "6 of 6", "same_strongest_shell": true, "mean_change_in_the_largest_principal_value_percent": 17}, "PBEsol": {"overlap_of_the_atoms'_spins": 0.97, "shells_with_the_same_sign_of_a": "6 of 6", "same_strongest_shell": true, "mean_change_in_the_largest_principal_value_percent": 15}}, "host_crystal": {"space_group": "P3_221", "primitive_cell_Å": ["4.9192 0.0000 0.0000", "-2.4596 4.2602 0.0000", "0.0000 0.0000 5.4160"], "supercell_matrix": [[-2, 1, 0], [-2, -3, 0], [2, 1, 2]], "nearest_image_Å": 13}, "run_times": ["a rough start in PBEsol or PBEsol+U, an HSE06 relaxation, and the couplings in HSE06 and then in the three other methods, in VASP (146 atoms): 7,438 s on 16 vCPUs (AMD EPYC)."]}